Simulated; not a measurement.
{"formula": "PdCl5", "space_group": "P-1", "property": "magnetic ordering temperature, exchange couplings and magnons", "method": {"name": "r²SCAN+rVV10 fit to collinear orders' energies, with a classical Monte Carlo", "program": "The DFT code and UppASD 6.0.2", "known_error": "On insulators in our tests, it came within a quarter of the measured ordering temperature for 8 of 17, and was mostly too high."}, "notes": ["The couplings are from the energies of collinear orders, with the relaxed crystal held. 16 runs were made, in cells of up to 24 atoms. The k-meshes have 40 to 84 points.", "The Curie–Weiss temperature is much rougher than an ordering temperature, and can have the wrong sign where couplings compete.", "With the same couplings, quantum spins S would have mean-field and Curie–Weiss temperatures (S + 1)/S times as large as these classical ones.", "The remaining notes are on the crystal's structure and ground state.", "DFT overbinds the Cl₃⁻ ion. In our test of the free ion, Cl⁻ and Cl₂ bind by 1.07 eV in CCSD(T), but by 1.50 in r²SCAN and 1.29 in HSE06. So a crystal that holds it can seem more stable than it is, by about that difference for each ion. In our tests on three salts of Br₃⁻ and I₃⁻, which are measured from the solid halogens, r²SCAN and HSE06 differed by under 0.1 eV, against 0.6 to 0.7 for those of F₃⁻.", "Without a U, the gap in r²SCAN+rVV10 of a compound with moments on an open d shell can be several times too narrow.", "r²SCAN+rVV10 can choose the wrong magnetic order, or give one to a crystal that really has none."], "caution": "Some of these results are doubtful; see the notes after them.", "structure": {"cell": {"a": 3.675, "b": 5.734, "c": 7.352, "alpha": 105.53, "beta": 93.33, "gamma": 103.83}, "sites": [["Pd", "1a", 0, 0, 0], ["Cl", "1b", 0, 0, 0.5], ["Cl", "2i", 0.1414, 0.2629, 0.3143], ["Cl", "2i", 0.3692, 0.7512, 0.0736]], "relaxed_in": "r²SCAN+rVV10", "starting_structure": "a calculated one from the Alexandria database"}, "values": {"neel_temperature_K": null}, "ground_state": {"method": "r²SCAN+rVV10", "program": "dft", "energy_above_hull_meV_per_atom": 50, "magnetic_order": "antiferromagnetic"}, "notes_on_the_results": {"notes": ["The fit is too poor for any of the figures below to be given as a value. Such a misfit comes from couplings of more than two spins, from orbitals that are filled differently in different orders, or from longer couplings than could be fitted.", "They are fitted to E = −Σ J e·e over pairs of unit vectors, so a positive J favours parallel spins. There are 5 couplings, out to 7.4 Å, which take in those of longer bonds. Of the couplings, 3 are too small to tell from none, and taken as none. The fit misses the energies by 2.0 meV per spin, where those energies span 15 meV per spin. The spins are Pd 1.0 μB, by the orders' net moments.", "The chief couplings in meV, each with the first atom's number of such neighbours and how their spins lie: Pd–Pd +2.80 (2 at 3.67 Å, parallel), −4.52 (2 at 5.73 Å, opposed).", "All of one atom's couplings add up to: Pd +14.6 meV. In such a sum each counts as positive where it favours this order. In the model, parallel spins lie 9.0 meV per spin above this order, with the structure held.", "In the model this order is stable against every small turn, so no spiral, canting or other order lies lower.", "In a classical Monte Carlo (UppASD) it orders at 23 K, against 57 K in mean field. In one direction its order has next to no stiffness, since its layers or chains are hardly coupled or since couplings cancel, and a lone layer or chain of such spins never quite orders. So the Monte Carlo's figure is only an estimate: the temperature at which the order spreads across the finite sample that was simulated, or across one of its layers. Whether and where the real crystal orders would depend on its anisotropy and on quantum fluctuations, which are left out. The Curie–Weiss temperature is −13 K for these classical spins.", "Magnons, by UppASD's linear spin-wave theory without anisotropy: their band is 40 meV wide, and long waves travel at 16 km/s in the fastest direction. The long waves' speed in the slowest direction couldn't be settled."]}, "run_times": {"this_property": ["r²SCAN+rVV10 single point, 16 runs (spin-polarised): from 5 s (12 atoms, 84 k-points) to 26 s (24 atoms, 40 k-points) on 16 vCPUs, summing to 3.5 min.", "UppASD, classical Heisenberg Monte Carlo temperature scan with the model's ground state and spin waves (2 spins and 4 couplings per cell, supercells of some thousands of spins): 18 s on 16 vCPUs (Intel Xeon).", "Together these used 61 vCPU-minutes."]}}